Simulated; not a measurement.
{"formula": "La3Pd5Ge", "space_group": "Imma", "property": "plasma frequency and Fermi velocity", "method": {"name": "r²SCAN", "program": "The DFT code and BoltzTraP2 26.3.1", "known_error": "In our tests on 28 metals, its plasma frequencies missed the measured ones by 13% in the median and were mostly too high, most of all in the magnets Fe and FeSn, at 1.7 and 2.6 times the measured."}, "notes": ["BoltzTraP2 interpolated the bands from 655 irreducible k-points. The sums over the Fermi surface are at 300 K, without spin–orbit coupling. The plasma frequency is Drude's, unscreened. All electrons are taken to have one mean free path λ, which isn't calculated. Correlations that make electrons heavier are left out."], "structure": {"cell": {"a": 7.433, "b": 13.37, "c": 7.744}, "sites": [["La", "4e", 0, 0.25, 0.6289], ["La", "8h", 0, 0.0506, 0.2686], ["Pd", "4c", 0.25, 0.25, 0.25], ["Pd", "16j", 0.2031, 0.1027, 0.9355], ["Ge", "4e", 0, 0.25, 0.0293]], "relaxed_in": "r²SCAN", "starting_structure": "a calculated one from the Open Quantum Materials Database"}, "values": {"plasma_frequency_eV": 2.34, "rms_fermi_velocity_1e5_m_per_s": 3.17, "resistivity_times_mean_free_path_1e-16_ohm_m2": 31.7, "lowest_plasma_frequency_eV": 2.0, "highest_plasma_frequency_eV": 2.71, "resistivity_times_mean_free_path_along_best_axis_1e-16_ohm_m2": 25.2, "resistivity_times_mean_free_path_along_worst_axis_1e-16_ohm_m2": 38.6}, "ground_state": {"method": "r²SCAN", "program": "dft", "energy_above_hull_meV_per_atom": 27, "magnetic_order": "none"}, "notes_on_the_results": {"notes": ["The plasma frequency is 2.71 eV along a, 2.25 along b and 2.00 along c, with a root mean square of 2.34. On their own k-mesh, these sums have 0.45 states per eV and atom at the Fermi level.", "The resistivity times λ is 25.2 × 10⁻¹⁶ Ω m² along a, 34.3 along b and 38.6 along c, with a harmonic mean of 31.7."]}, "run_times": {"this_property": ["r²SCAN single point with band energies, 7 runs (18 atoms, 135 k-points): from 22 s (bands at 40 k-points) to 1.9 min (bands at 655 k-points) on 16 vCPUs (Intel Xeon), summing to 9.1 min.", "BoltzTraP2, band interpolation and Boltzmann transport, 4 runs (18 atoms, 7 bands): from 4 s (40 irreducible k-points) to 6 s (655 irreducible k-points) on 4 vCPUs (Intel Xeon), summing to 18 s.", "Together these used 2.4 vCPU-hours."]}}